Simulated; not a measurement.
{"material": "amorphous Al₂Be₂O₅ on 4H-SiC", "family": "amorphous insulators on GaN and silicon carbide", "design": {"channel": "4H-SiC", "host": "Al", "guest": "Be", "share": 0.5, "nitrogen": 0}, "what": "one periodic stack of amorphous Al₂Be₂O₅ and 4H-SiC(0001), with two interfaces", "formula": "Al28Be28C120H24O82Si120", "method": "Quenched from the melt with the learned potential PET-MAD, and partly relaxed in r²SCAN with the channel's inner planes held. The barriers use this stack's line-up, HSE06 edges for the channel, and dielectric-dependent PBE0 edges for the vibrating glass. The channel is two mirrored halves, whose backs are capped with hydrogen and face each other across a gap.", "check_against_measurements": {"summary": "Barriers for holes were compared with 18 photoemission values from three groups, mostly of simple oxides on GaN. A change of insulator within one group's values was 0.63 eV off, against 1.03 eV for predicting no change, but among the metal oxides alone it was hardly better than predicting no change. Barriers for electrons failed the same check (1.6 eV off, no better than no change), and oxynitrides, the interface's own dipole and the other properties are unchecked.", "properties": {"barrier for holes": {"bar": "missed, with an error in a change of 0.63 eV, where 0.5 was allowed and predicting no change gives 1.03", "least_change_taken_as_resolved": "0.65 eV"}}, "failed": {"barrier for electrons": "an error in a change of 1.63 eV, against a bar of 0.50 and 1.60 for predicting no change"}}, "known_limit": "Against 12 measured cases on GaN and SiC, ten of this method's conduction edges were within about 0.8 eV, as often high as low. MgO's was about 3 eV too low, and that of an oxide of Al and Ti 1.5 eV too high. So a change in the barrier for electrons between insulators was no better than predicting none.", "caveats": ["By our own rule, a cell is partly crystallised if its cations' strongest Bragg peak is over half a perfect crystal's. Glassy ones have 0.15 to 0.4 of it, and some lie between.", "The hybrid's gaps of these glasses can miss those of real films by about 2 eV either way. Silica's is 9.9 eV against a measured 8.9 (Afanas'ev and Stesmans, 2000), and MgO's barriers on GaN are 2.3 eV for holes and 0.1 for electrons, against a measured 1.2 and 2.8 (Supardan and colleagues, 2019)."], "against_photoemission": "This very pair wasn't compared. In the check's Al₂O₃ on 4H-SiC, the insulator's conduction edge over the channel's valence edge is 0.82 eV below one group's measured value, and the barrier for holes is 0.71 eV above one group's measured value. In the check's Al₂Hf₂O₇ on 4H-SiC, the insulator's conduction edge over the channel's valence edge is 0.24 eV below one group's measured value, and the barrier for holes is 1.01 eV above one group's measured value. This design may miss by another amount.", "quench_ps": 14.4, "partly_crystallised": false, "strongest_bragg_peak_of_the_cations": 0.235, "barriers_ev": {"electrons": 1.867, "holes": 2.664}, "r2scan_gap_at_one_k_point_ev": 2.909, "largest_force_left_ev_angstrom": 0.124, "structure_from_learned_potential": {"lattice_angstrom": [[9.228, 5.328, 0.0], [-9.228, 5.328, 0.0], [0.0, 0.0, 44.261]], "sites_fractional": [["Si", 0.0005, 0.5023, 0.6205], ["Si", 0.1705, 0.8415, 0.6178], ["Si", 0.9953, 0.9965, 0.6193], ["Si", 0.1639, 0.3383, 0.6196], ["Si", 0.3343, 0.669, 0.6188], ["Si", 0.3386, 0.1748, 0.6192], ["Si", 0.498, 0.5041, 0.621], ["Si", 0.6679, 0.8368, 0.6187], ["Si", 0.5021, 0.0016, 0.6184], ["Si", 0.6712, 0.3437, 0.6202], ["Si", 0.8435, 0.6706, 0.6195], ["Si", 0.8307, 0.1701, 0.6179], ["C", 0.1676, 0.6702, 0.6062], ["C", 0.3371, 0.0054, 0.6044], ["C", 0.1652, 0.1686, 0.6072], ["C", 0.3319, 0.5027, 0.6048], ["C", 0.5012, 0.8342, 0.6049], ["C", 0.5029, 0.3404, 0.6055], ["C", 0.6717, 0.6701, 0.6068], ["C", 0.8333, 0.0026, 0.6048], ["C", 0.6646, 0.1714, 0.605], ["C", 0.8384, 0.5044, 0.6047], ["C", 0.0033, 0.837, 0.6039], ["C", 0.9988, 0.3373, 0.6048], ["Si", 0.1663, 0.6666, 0.5625], ["Si", 0.3342, 0.0013, 0.562], ["Si", 0.1663, 0.167, 0.563], ["Si", 0.3331, 0.5003, 0.5624], ["Si", 0.5001, 0.8331, 0.562], ["Si", 0.5007, 0.3347, 0.5628], ["Si", 0.6676, 0.6668, 0.5631], ["Si", 0.8334, 0.0001, 0.5621], ["Si", 0.6658, 0.1679, 0.5624], ["Si", 0.8343, 0.5006, 0.5623], ["Si", 0.0003, 0.8337, 0.5618], ["Si", 0.9998, 0.3345, 0.5623], ["C", 0.1667, 0.5, 0.5482], ["C", 0.3333, 0.8333, 0.5482], ["C", 0.1667, 1.0, 0.5482], ["C", 0.3333, 0.3333, 0.5482], ["C", 0.5, 0.6667, 0.5482], ["C", 0.5, 0.1667, 0.5482], ["C", 0.6667, 0.5, 0.5482], ["C", 0.8333, 0.8333, 0.5482], ["C", 0.6667, 1.0, 0.5482], ["C", 0.8333, 0.3333, 0.5482], ["C", 0.0, 0.6667, 0.5482], ["C", 0.0, 0.1667, 0.5482], ["Si", 0.1667, 0.5, 0.5054], ["Si", 0.3333, 0.8333, 0.5054], ["Si", 0.1667, 1.0, 0.5054], ["Si", 0.3333, 0.3333, 0.5054], ["Si", 0.5, 0.6667, 0.5054], ["Si", 0.5, 0.1667, 0.5054], ["Si", 0.6667, 0.5, 0.5054], ["Si", 0.8333, 0.8333, 0.5054], ["Si", 0.6667, 1.0, 0.5054], ["Si", 0.8333, 0.3333, 0.5054], ["Si", 0.0, 0.6667, 0.5054], ["Si", 0.0, 0.1667, 0.5054], ["C", 0.1667, 0.6667, 0.4911], ["C", 0.3333, 0.0, 0.4911], ["C", 0.1667, 0.1667, 0.4911], ["C", 0.3333, 0.5, 0.4911], ["C", 0.5, 0.8333, 0.4911], ["C", 0.5, 0.3333, 0.4911], ["C", 0.6667, 0.6667, 0.4911], ["C", 0.8333, 0.0, 0.4911], ["C", 0.6667, 0.1667, 0.4911], ["C", 0.8333, 0.5, 0.4911], ["C", 0.0, 0.8333, 0.4911], ["C", 0.0, 0.3333, 0.4911], ["Si", 0.1667, 0.6667, 0.4485], ["Si", 0.3333, 0.0, 0.4485], ["Si", 0.1667, 0.1667, 0.4485], ["Si", 0.3333, 0.5, 0.4485], ["Si", 0.5, 0.8333, 0.4485], ["Si", 0.5, 0.3333, 0.4485], ["Si", 0.6667, 0.6667, 0.4485], ["Si", 0.8333, 0.0, 0.4485], ["Si", 0.6667, 0.1667, 0.4485], ["Si", 0.8333, 0.5, 0.4485], ["Si", 0.0, 0.8333, 0.4485], ["Si", 0.0, 0.3333, 0.4485], ["C", 1.0, 0.5, 0.4344], ["C", 0.1667, 0.8333, 0.4344], ["C", 0.0, 0.0, 0.4344], ["C", 0.1667, 0.3333, 0.4344], ["C", 0.3333, 0.6667, 0.4344], ["C", 0.3333, 0.1667, 0.4344], ["C", 0.5, 0.5, 0.4344], ["C", 0.6667, 0.8333, 0.4344], ["C", 0.5, 1.0, 0.4344], ["C", 0.6667, 0.3333, 0.4344], ["C", 0.8333, 0.6667, 0.4344], ["C", 0.8333, 0.1667, 0.4344], ["Si", 1.0, 0.5, 0.3916], ["Si", 0.1667, 0.8333, 0.3916], ["Si", 0.0, 0.0, 0.3916], ["Si", 0.1667, 0.3333, 0.3916], ["Si", 0.3333, 0.6667, 0.3916], ["Si", 0.3333, 0.1667, 0.3916], ["Si", 0.5, 0.5, 0.3916], ["Si", 0.6667, 0.8333, 0.3916], ["Si", 0.5, 1.0, 0.3916], ["Si", 0.6667, 0.3333, 0.3916], ["Si", 0.8333, 0.6667, 0.3916], ["Si", 0.8333, 0.1667, 0.3916], ["C", 0.1667, 0.6667, 0.3774], ["C", 0.3333, 0.0, 0.3774], ["C", 0.1667, 0.1667, 0.3774], ["C", 0.3333, 0.5, 0.3774], ["C", 0.5, 0.8333, 0.3774], ["C", 0.5, 0.3333, 0.3774], ["C", 0.6667, 0.6667, 0.3774], ["C", 0.8333, 0.0, 0.3774], ["C", 0.6667, 0.1667, 0.3774], ["C", 0.8333, 0.5, 0.3774], ["C", 0.0, 0.8333, 0.3774], ["C", 0.0, 0.3333, 0.3774], ["H", 0.1667, 0.6667, 0.3532], ["H", 0.3333, 0.0, 0.3532], ["H", 0.1667, 0.1667, 0.3532], ["H", 0.3333, 0.5, 0.3532], ["H", 0.5, 0.8333, 0.3532], ["H", 0.5, 0.3333, 0.3532], ["H", 0.6667, 0.6667, 0.3532], ["H", 0.8333, 0.0, 0.3532], ["H", 0.6667, 0.1667, 0.3532], ["H", 0.8333, 0.5, 0.3532], ["H", 0.0, 0.8333, 0.3532], ["H", 0.0, 0.3333, 0.3532], ["Si", 0.0001, 0.5044, 0.0015], ["Si", 0.1691, 0.8339, 0.9994], ["Si", 0.0036, 0.0104, 0.9996], ["Si", 0.1712, 0.3416, 0.0014], ["Si", 0.337, 0.6714, 0.0009], ["Si", 0.3369, 0.1708, 0.999], ["Si", 0.5035, 0.5073, 0.0007], ["Si", 0.6699, 0.8346, 0.9984], ["Si", 0.4978, 0.999, 0.9996], ["Si", 0.6663, 0.3331, 0.0003], ["Si", 0.8311, 0.6678, 0.9993], ["Si", 0.8366, 0.1742, 0.0003], ["C", 0.1675, 0.6685, 0.0147], ["C", 0.333, 0.0016, 0.0139], ["C", 0.1713, 0.173, 0.0139], ["C", 0.3356, 0.5047, 0.015], ["C", 0.504, 0.8371, 0.0138], ["C", 0.5023, 0.3371, 0.0137], ["C", 0.6693, 0.6709, 0.0149], ["C", 0.8347, 0.0052, 0.0133], ["C", 0.6663, 0.1664, 0.0138], ["C", 0.8322, 0.5012, 0.0142], ["C", 0.0018, 0.8381, 0.012], ["C", 0.0023, 0.3382, 0.0148], ["Si", 0.1668, 0.667, 0.0572], ["Si", 0.333, 0.0001, 0.0567], ["Si", 0.1678, 0.1675, 0.0568], ["Si", 0.3337, 0.5008, 0.0574], ["Si", 0.5011, 0.8342, 0.0567], ["Si", 0.5005, 0.3339, 0.0567], ["Si", 0.6671, 0.6675, 0.057], ["Si", 0.8332, 0.0006, 0.0565], ["Si", 0.6664, 0.1661, 0.0568], ["Si", 0.8326, 0.5001, 0.057], ["Si", 0.0003, 0.8344, 0.0561], ["Si", 0.0004, 0.3341, 0.0574], ["C", 0.1667, 0.5, 0.071], ["C", 0.3333, 0.8333, 0.071], ["C", 0.1667, 1.0, 0.071], ["C", 0.3333, 0.3333, 0.071], ["C", 0.5, 0.6667, 0.071], ["C", 0.5, 0.1667, 0.071], ["C", 0.6667, 0.5, 0.071], ["C", 0.8333, 0.8333, 0.071], ["C", 0.6667, 1.0, 0.071], ["C", 0.8333, 0.3333, 0.071], ["C", 0.0, 0.6667, 0.071], ["C", 0.0, 0.1667, 0.071], ["Si", 0.1667, 0.5, 0.1138], ["Si", 0.3333, 0.8333, 0.1138], ["Si", 0.1667, 1.0, 0.1138], ["Si", 0.3333, 0.3333, 0.1138], ["Si", 0.5, 0.6667, 0.1138], ["Si", 0.5, 0.1667, 0.1138], ["Si", 0.6667, 0.5, 0.1138], ["Si", 0.8333, 0.8333, 0.1138], ["Si", 0.6667, 1.0, 0.1138], ["Si", 0.8333, 0.3333, 0.1138], ["Si", 0.0, 0.6667, 0.1138], ["Si", 0.0, 0.1667, 0.1138], ["C", 0.1667, 0.6667, 0.128], ["C", 0.3333, 0.0, 0.128], ["C", 0.1667, 0.1667, 0.128], ["C", 0.3333, 0.5, 0.128], ["C", 0.5, 0.8333, 0.128], ["C", 0.5, 0.3333, 0.128], ["C", 0.6667, 0.6667, 0.128], ["C", 0.8333, 0.0, 0.128], ["C", 0.6667, 0.1667, 0.128], ["C", 0.8333, 0.5, 0.128], ["C", 0.0, 0.8333, 0.128], ["C", 0.0, 0.3333, 0.128], ["Si", 0.1667, 0.6667, 0.1707], ["Si", 0.3333, 0.0, 0.1707], ["Si", 0.1667, 0.1667, 0.1707], ["Si", 0.3333, 0.5, 0.1707], ["Si", 0.5, 0.8333, 0.1707], ["Si", 0.5, 0.3333, 0.1707], ["Si", 0.6667, 0.6667, 0.1707], ["Si", 0.8333, 0.0, 0.1707], ["Si", 0.6667, 0.1667, 0.1707], ["Si", 0.8333, 0.5, 0.1707], ["Si", 0.0, 0.8333, 0.1707], ["Si", 0.0, 0.3333, 0.1707], ["C", 1.0, 0.5, 0.1848], ["C", 0.1667, 0.8333, 0.1848], ["C", 0.0, 0.0, 0.1848], ["C", 0.1667, 0.3333, 0.1848], ["C", 0.3333, 0.6667, 0.1848], ["C", 0.3333, 0.1667, 0.1848], ["C", 0.5, 0.5, 0.1848], ["C", 0.6667, 0.8333, 0.1848], ["C", 0.5, 1.0, 0.1848], ["C", 0.6667, 0.3333, 0.1848], ["C", 0.8333, 0.6667, 0.1848], ["C", 0.8333, 0.1667, 0.1848], ["Si", 1.0, 0.5, 0.2275], ["Si", 0.1667, 0.8333, 0.2275], ["Si", 0.0, 0.0, 0.2275], ["Si", 0.1667, 0.3333, 0.2275], ["Si", 0.3333, 0.6667, 0.2275], ["Si", 0.3333, 0.1667, 0.2275], ["Si", 0.5, 0.5, 0.2275], ["Si", 0.6667, 0.8333, 0.2275], ["Si", 0.5, 1.0, 0.2275], ["Si", 0.6667, 0.3333, 0.2275], ["Si", 0.8333, 0.6667, 0.2275], ["Si", 0.8333, 0.1667, 0.2275], ["C", 0.1667, 0.6667, 0.2418], ["C", 0.3333, 0.0, 0.2418], ["C", 0.1667, 0.1667, 0.2418], ["C", 0.3333, 0.5, 0.2418], ["C", 0.5, 0.8333, 0.2418], ["C", 0.5, 0.3333, 0.2418], ["C", 0.6667, 0.6667, 0.2418], ["C", 0.8333, 0.0, 0.2418], ["C", 0.6667, 0.1667, 0.2418], ["C", 0.8333, 0.5, 0.2418], ["C", 0.0, 0.8333, 0.2418], ["C", 0.0, 0.3333, 0.2418], ["H", 0.1667, 0.6667, 0.266], ["H", 0.3333, 0.0, 0.266], ["H", 0.1667, 0.1667, 0.266], ["H", 0.3333, 0.5, 0.266], ["H", 0.5, 0.8333, 0.266], ["H", 0.5, 0.3333, 0.266], ["H", 0.6667, 0.6667, 0.266], ["H", 0.8333, 0.0, 0.266], ["H", 0.6667, 0.1667, 0.266], ["H", 0.8333, 0.5, 0.266], ["H", 0.0, 0.8333, 0.266], ["H", 0.0, 0.3333, 0.266], ["Be", 0.2274, 0.1395, 0.7893], ["O", 0.3826, 0.0746, 0.8013], ["O", 0.1854, 0.0744, 0.9076], ["O", 0.4825, 0.5108, 0.6563], ["O", 0.2259, 0.1084, 0.7557], ["O", 0.9928, 0.9043, 0.8591], ["Al", 0.8291, 0.229, 0.6888], ["Al", 0.879, 0.3291, 0.8063], ["O", 0.7276, 0.0747, 0.7133], ["Al", 0.8306, 0.512, 0.6805], ["O", 0.6068, 0.5924, 0.7576], ["O", 0.0017, 0.1759, 0.9164], ["O", 0.2468, 0.853, 0.75], ["O", 0.9686, 0.0951, 0.7543], ["Be", 0.6476, 0.2524, 0.8447], ["Be", 0.4377, 0.4972, 0.6903], ["O", 0.7974, 0.6053, 0.7111], ["O", 0.3593, 0.0736, 0.7066], ["O", 0.0503, 0.1663, 0.859], ["O", 0.5648, 0.4573, 0.8129], ["Be", 0.2276, 0.4996, 0.734], ["O", 0.6576, 0.6241, 0.9046], ["Be", 0.9486, 0.9603, 0.7778], ["Al", 0.0601, 0.7922, 0.8457], ["Be", 0.4966, 0.1601, 0.9498], ["O", 0.6862, 0.2255, 0.8121], ["Al", 0.7284, 0.7213, 0.9392], ["O", 0.0538, 0.8557, 0.7063], ["O", 0.2313, 0.5106, 0.8114], ["O", 0.8143, 0.1621, 0.6537], ["O", 0.194, 0.1879, 0.7061], ["O", 0.9641, 0.9517, 0.6559], ["O", 0.5369, 0.1131, 0.8611], ["Be", 0.2993, 0.8175, 0.8786], ["O", 0.4775, 0.3846, 0.7065], ["O", 0.9296, 0.8185, 0.7607], ["Al", 0.3743, 0.674, 0.7967], ["O", 0.8898, 0.3268, 0.7661], ["O", 0.4119, 0.907, 0.9038], ["Be", 0.7221, 0.5321, 0.8302], ["Al", 0.017, 0.0196, 0.9244], ["O", 0.8196, 0.6595, 0.9628], ["Al", 0.1764, 0.5278, 0.6791], ["O", 0.6803, 0.8271, 0.962], ["O", 0.6215, 0.8691, 0.7593], ["O", 0.0843, 0.7811, 0.8065], ["Al", 0.1492, 0.0754, 0.8688], ["O", 0.6656, 0.3074, 0.9628], ["Al", 0.6285, 0.4912, 0.7285], ["O", 0.3778, 0.5961, 0.9118], ["Be", 0.0262, 0.8408, 0.6715], ["Al", 0.886, 0.0567, 0.7193], ["O", 0.2411, 0.9065, 0.8589], ["Be", 0.813, 0.8813, 0.6732], ["O", 0.1527, 0.356, 0.6559], ["Al", 0.7404, 0.3016, 0.7449], ["O", 0.5475, 0.713, 0.8088], ["Be", 0.1637, 0.202, 0.7407], ["O", 0.4377, 0.503, 0.8548], ["Al", 0.8284, 0.7413, 0.8796], ["O", 0.3333, 0.674, 0.6574], ["Be", 0.9908, 0.2513, 0.766], ["O", 0.8774, 0.8493, 0.9145], ["Al", 0.154, 0.5068, 0.8468], ["Be", 0.2828, 0.7449, 0.7304], ["O", 0.8011, 0.3587, 0.707], ["O", 0.4787, 0.1759, 0.916], ["O", 0.3571, 0.1729, 0.9624], ["O", 0.964, 0.4406, 0.8392], ["Al", 0.2588, 0.8785, 0.789], ["O", 0.3519, 0.638, 0.7559], ["Be", 0.2348, 0.5853, 0.8971], ["Al", 0.3974, 0.3559, 0.8309], ["O", 0.8539, 0.3813, 0.9066], ["O", 0.3503, 0.168, 0.656], ["O", 0.3409, 0.6761, 0.9641], ["Be", 0.6691, 0.8523, 0.7931], ["Be", 0.5525, 0.1453, 0.7894], ["O", 0.1674, 0.6014, 0.7152], ["Al", 0.2028, 0.9732, 0.7294], ["O", 0.7255, 0.6719, 0.8465], ["O", 0.17, 0.3505, 0.9633], ["Be", 0.0893, 0.6534, 0.9458], ["O", 0.8207, 0.9536, 0.804], ["Al", 0.4726, 0.5179, 0.8936], ["O", 0.1753, 0.8093, 0.9623], ["Al", 0.5333, 0.6915, 0.7432], ["Be", 0.4883, 0.0703, 0.8953], ["Be", 0.188, 0.367, 0.7926], ["O", 0.8838, 0.6797, 0.6564], ["O", 0.1818, 0.6714, 0.919], ["O", 0.5912, 0.1238, 0.7572], ["Be", 0.3461, 0.2038, 0.9223], ["O", 0.7098, 0.4083, 0.8543], ["Be", 0.9372, 0.7216, 0.7865], ["Al", 0.4974, 0.786, 0.6803], ["O", 0.4967, 0.5221, 0.9644], ["Al", 0.3392, 0.4766, 0.943], ["O", 0.9863, 0.2323, 0.702], ["O", 0.816, 0.5804, 0.7992], ["O", 0.1322, 0.4227, 0.8824], ["Al", 0.8335, 0.3496, 0.9441], ["O", 0.0804, 0.0332, 0.8037], ["O", 0.3668, 0.3598, 0.9163], ["O", 0.2691, 0.4539, 0.7018], ["Al", 0.3486, 0.0116, 0.6703], ["O", 0.1589, 0.3527, 0.756], ["O", 0.8287, 0.8816, 0.7074], ["Be", 0.3558, 0.2246, 0.6991], ["O", 0.5261, 0.6666, 0.704], ["O", 0.3245, 0.1872, 0.8515], ["O", 0.4836, 0.9785, 0.6557], ["Al", 0.8752, 0.4687, 0.8728], ["Al", 0.9734, 0.0885, 0.8231], ["O", 0.6973, 0.3749, 0.6561], ["O", 0.1772, 0.8665, 0.6554], ["O", 0.4792, 0.9965, 0.9621], ["Al", 0.5758, 0.978, 0.7366], ["Be", 0.6599, 0.5079, 0.7821], ["O", 0.6551, 0.3924, 0.7574], ["Be", 0.0547, 0.261, 0.8869], ["O", 0.3701, 0.8272, 0.805], ["O", 0.9856, 0.5066, 0.9633], ["O", 0.4382, 0.8533, 0.7119], ["Be", 0.1488, 0.2885, 0.6902], ["O", 0.0064, 0.5064, 0.6594], ["O", 0.2566, 0.6727, 0.8645], ["O", 0.6639, 0.8443, 0.657], ["O", 0.999, 0.2514, 0.8046], ["Al", 0.3788, 0.06, 0.8413], ["Be", 0.8986, 0.7822, 0.7237], ["O", 0.9473, 0.6584, 0.8728], ["O", 0.2789, 0.2965, 0.8011], ["Be", 0.0125, 0.2135, 0.9502], ["Al", 0.3431, 0.8202, 0.9397], ["O", 0.0109, 0.0513, 0.9633], ["Be", 0.5745, 0.6187, 0.8323], ["O", 0.8655, 0.2117, 0.9628]]}, "structure_after_r2scan": {"lattice_angstrom": [[9.228, 5.328, 0.0], [-9.228, 5.328, 0.0], [0.0, 0.0, 44.261]], "sites_fractional": [["Si", 0.9985, 0.4982, 0.6203], ["Si", 0.1683, 0.8371, 0.6175], ["Si", 0.9933, 0.992, 0.6194], ["Si", 0.1617, 0.3335, 0.6195], ["Si", 0.3326, 0.6647, 0.6188], ["Si", 0.3372, 0.1705, 0.6194], ["Si", 0.4955, 0.4988, 0.6208], ["Si", 0.6655, 0.8324, 0.6187], ["Si", 0.5009, 0.9986, 0.6183], ["Si", 0.6694, 0.3391, 0.62], ["Si", 0.841, 0.6661, 0.6195], ["Si", 0.8289, 0.1661, 0.6177], ["C", 0.1662, 0.6666, 0.6062], ["C", 0.3353, 0.0019, 0.6043], ["C", 0.1639, 0.1647, 0.6074], ["C", 0.3301, 0.4988, 0.6048], ["C", 0.4994, 0.8308, 0.6049], ["C", 0.501, 0.3361, 0.6054], ["C", 0.6693, 0.666, 0.6068], ["C", 0.8315, 0.9988, 0.6048], ["C", 0.6634, 0.1679, 0.6047], ["C", 0.8366, 0.5009, 0.6046], ["C", 0.0012, 0.833, 0.6038], ["C", 0.9974, 0.3335, 0.6047], ["Si", 0.1661, 0.666, 0.5626], ["Si", 0.334, 0.0008, 0.562], ["Si", 0.166, 0.1662, 0.5631], ["Si", 0.3327, 0.4997, 0.5624], ["Si", 0.4999, 0.8325, 0.5621], ["Si", 0.5003, 0.3339, 0.5628], ["Si", 0.6674, 0.6661, 0.5631], ["Si", 0.8331, 0.9994, 0.5622], ["Si", 0.6655, 0.1673, 0.5623], ["Si", 0.8342, 0.5, 0.5623], ["Si", 1.0, 0.8331, 0.5618], ["Si", 0.9994, 0.3339, 0.5623], ["C", 0.1667, 0.5, 0.5482], ["C", 0.3333, 0.8333, 0.5482], ["C", 0.1667, 1.0, 0.5482], ["C", 0.3333, 0.3333, 0.5482], ["C", 0.5, 0.6667, 0.5482], ["C", 0.5, 0.1667, 0.5482], ["C", 0.6667, 0.5, 0.5482], ["C", 0.8333, 0.8333, 0.5482], ["C", 0.6667, 1.0, 0.5482], ["C", 0.8333, 0.3333, 0.5482], ["C", 0.0, 0.6667, 0.5482], ["C", 0.0, 0.1667, 0.5482], ["Si", 0.1667, 0.5, 0.5054], ["Si", 0.3333, 0.8333, 0.5054], ["Si", 0.1667, 1.0, 0.5054], ["Si", 0.3333, 0.3333, 0.5054], ["Si", 0.5, 0.6667, 0.5054], ["Si", 0.5, 0.1667, 0.5054], ["Si", 0.6667, 0.5, 0.5054], ["Si", 0.8333, 0.8333, 0.5054], ["Si", 0.6667, 1.0, 0.5054], ["Si", 0.8333, 0.3333, 0.5054], ["Si", 0.0, 0.6667, 0.5054], ["Si", 0.0, 0.1667, 0.5054], ["C", 0.1667, 0.6667, 0.4911], ["C", 0.3333, 0.0, 0.4911], ["C", 0.1667, 0.1667, 0.4911], ["C", 0.3333, 0.5, 0.4911], ["C", 0.5, 0.8333, 0.4911], ["C", 0.5, 0.3333, 0.4911], ["C", 0.6667, 0.6667, 0.4911], ["C", 0.8333, 0.0, 0.4911], ["C", 0.6667, 0.1667, 0.4911], ["C", 0.8333, 0.5, 0.4911], ["C", 0.0, 0.8333, 0.4911], ["C", 0.0, 0.3333, 0.4911], ["Si", 0.1667, 0.6667, 0.4485], ["Si", 0.3333, 0.0, 0.4485], ["Si", 0.1667, 0.1667, 0.4485], ["Si", 0.3333, 0.5, 0.4485], ["Si", 0.5, 0.8333, 0.4485], ["Si", 0.5, 0.3333, 0.4485], ["Si", 0.6667, 0.6667, 0.4485], ["Si", 0.8333, 0.0, 0.4485], ["Si", 0.6667, 0.1667, 0.4485], ["Si", 0.8333, 0.5, 0.4485], ["Si", 0.0, 0.8333, 0.4485], ["Si", 0.0, 0.3333, 0.4485], ["C", 1.0, 0.5, 0.4344], ["C", 0.1667, 0.8333, 0.4344], ["C", 0.0, 0.0, 0.4344], ["C", 0.1667, 0.3333, 0.4344], ["C", 0.3333, 0.6667, 0.4344], ["C", 0.3333, 0.1667, 0.4344], ["C", 0.5, 0.5, 0.4344], ["C", 0.6667, 0.8333, 0.4344], ["C", 0.5, 1.0, 0.4344], ["C", 0.6667, 0.3333, 0.4344], ["C", 0.8333, 0.6667, 0.4344], ["C", 0.8333, 0.1667, 0.4344], ["Si", 1.0, 0.5, 0.3916], ["Si", 0.1667, 0.8333, 0.3916], ["Si", 0.0, 0.0, 0.3916], ["Si", 0.1667, 0.3333, 0.3916], ["Si", 0.3333, 0.6667, 0.3916], ["Si", 0.3333, 0.1667, 0.3916], ["Si", 0.5, 0.5, 0.3916], ["Si", 0.6667, 0.8333, 0.3916], ["Si", 0.5, 1.0, 0.3916], ["Si", 0.6667, 0.3333, 0.3916], ["Si", 0.8333, 0.6667, 0.3916], ["Si", 0.8333, 0.1667, 0.3916], ["C", 0.1667, 0.6667, 0.3774], ["C", 0.3333, 0.0, 0.3774], ["C", 0.1667, 0.1667, 0.3774], ["C", 0.3333, 0.5, 0.3774], ["C", 0.5, 0.8333, 0.3774], ["C", 0.5, 0.3333, 0.3774], ["C", 0.6667, 0.6667, 0.3774], ["C", 0.8333, 0.0, 0.3774], ["C", 0.6667, 0.1667, 0.3774], ["C", 0.8333, 0.5, 0.3774], ["C", 0.0, 0.8333, 0.3774], ["C", 0.0, 0.3333, 0.3774], ["H", 0.1667, 0.6667, 0.3532], ["H", 0.3333, 0.0, 0.3532], ["H", 0.1667, 0.1667, 0.3532], ["H", 0.3333, 0.5, 0.3532], ["H", 0.5, 0.8333, 0.3532], ["H", 0.5, 0.3333, 0.3532], ["H", 0.6667, 0.6667, 0.3532], ["H", 0.8333, 0.0, 0.3532], ["H", 0.6667, 0.1667, 0.3532], ["H", 0.8333, 0.5, 0.3532], ["H", 0.0, 0.8333, 0.3532], ["H", 0.0, 0.3333, 0.3532], ["Si", 0.9991, 0.5013, 0.0013], ["Si", 0.1672, 0.8301, 0.9993], ["Si", 0.0013, 0.005, 0.9997], ["Si", 0.1687, 0.3366, 0.0013], ["Si", 0.3359, 0.6688, 0.0006], ["Si", 0.3354, 0.1664, 0.999], ["Si", 0.5009, 0.5024, 0.0005], ["Si", 0.6681, 0.8303, 0.9982], ["Si", 0.4971, 0.996, 0.9999], ["Si", 0.6652, 0.3299, 0.0003], ["Si", 0.829, 0.6636, 0.9991], ["Si", 0.835, 0.1697, 0.0005], ["C", 0.1662, 0.6656, 0.0147], ["C", 0.3315, 0.998, 0.014], ["C", 0.1695, 0.1687, 0.0138], ["C", 0.3336, 0.5013, 0.0147], ["C", 0.5032, 0.8342, 0.0139], ["C", 0.5009, 0.3337, 0.0137], ["C", 0.667, 0.6665, 0.0148], ["C", 0.833, 0.0011, 0.0133], ["C", 0.6655, 0.1638, 0.014], ["C", 0.8315, 0.4983, 0.0141], ["C", 0.0, 0.8341, 0.012], ["C", 0.0012, 0.3353, 0.0147], ["Si", 0.1665, 0.6663, 0.0571], ["Si", 0.3325, 0.9993, 0.0566], ["Si", 0.1677, 0.167, 0.0567], ["Si", 0.3333, 0.5003, 0.0571], ["Si", 0.5011, 0.8337, 0.0566], ["Si", 0.5004, 0.3334, 0.0566], ["Si", 0.6667, 0.6667, 0.0568], ["Si", 0.8326, 0.9999, 0.0564], ["Si", 0.6662, 0.1655, 0.0568], ["Si", 0.8324, 0.4996, 0.0568], ["Si", 0.0001, 0.8336, 0.056], ["Si", 0.0004, 0.3338, 0.0573], ["C", 0.1667, 0.5, 0.071], ["C", 0.3333, 0.8333, 0.071], ["C", 0.1667, 1.0, 0.071], ["C", 0.3333, 0.3333, 0.071], ["C", 0.5, 0.6667, 0.071], ["C", 0.5, 0.1667, 0.071], ["C", 0.6667, 0.5, 0.071], ["C", 0.8333, 0.8333, 0.071], ["C", 0.6667, 1.0, 0.071], ["C", 0.8333, 0.3333, 0.071], ["C", 0.0, 0.6667, 0.071], ["C", 0.0, 0.1667, 0.071], ["Si", 0.1667, 0.5, 0.1138], ["Si", 0.3333, 0.8333, 0.1138], ["Si", 0.1667, 1.0, 0.1138], ["Si", 0.3333, 0.3333, 0.1138], ["Si", 0.5, 0.6667, 0.1138], ["Si", 0.5, 0.1667, 0.1138], ["Si", 0.6667, 0.5, 0.1138], ["Si", 0.8333, 0.8333, 0.1138], ["Si", 0.6667, 1.0, 0.1138], ["Si", 0.8333, 0.3333, 0.1138], ["Si", 0.0, 0.6667, 0.1138], ["Si", 0.0, 0.1667, 0.1138], ["C", 0.1667, 0.6667, 0.128], ["C", 0.3333, 0.0, 0.128], ["C", 0.1667, 0.1667, 0.128], ["C", 0.3333, 0.5, 0.128], ["C", 0.5, 0.8333, 0.128], ["C", 0.5, 0.3333, 0.128], ["C", 0.6667, 0.6667, 0.128], ["C", 0.8333, 0.0, 0.128], ["C", 0.6667, 0.1667, 0.128], ["C", 0.8333, 0.5, 0.128], ["C", 0.0, 0.8333, 0.128], ["C", 0.0, 0.3333, 0.128], ["Si", 0.1667, 0.6667, 0.1707], ["Si", 0.3333, 0.0, 0.1707], ["Si", 0.1667, 0.1667, 0.1707], ["Si", 0.3333, 0.5, 0.1707], ["Si", 0.5, 0.8333, 0.1707], ["Si", 0.5, 0.3333, 0.1707], ["Si", 0.6667, 0.6667, 0.1707], ["Si", 0.8333, 0.0, 0.1707], ["Si", 0.6667, 0.1667, 0.1707], ["Si", 0.8333, 0.5, 0.1707], ["Si", 0.0, 0.8333, 0.1707], ["Si", 0.0, 0.3333, 0.1707], ["C", 1.0, 0.5, 0.1848], ["C", 0.1667, 0.8333, 0.1848], ["C", 0.0, 0.0, 0.1848], ["C", 0.1667, 0.3333, 0.1848], ["C", 0.3333, 0.6667, 0.1848], ["C", 0.3333, 0.1667, 0.1848], ["C", 0.5, 0.5, 0.1848], ["C", 0.6667, 0.8333, 0.1848], ["C", 0.5, 1.0, 0.1848], ["C", 0.6667, 0.3333, 0.1848], ["C", 0.8333, 0.6667, 0.1848], ["C", 0.8333, 0.1667, 0.1848], ["Si", 1.0, 0.5, 0.2275], ["Si", 0.1667, 0.8333, 0.2275], ["Si", 0.0, 0.0, 0.2275], ["Si", 0.1667, 0.3333, 0.2275], ["Si", 0.3333, 0.6667, 0.2275], ["Si", 0.3333, 0.1667, 0.2275], ["Si", 0.5, 0.5, 0.2275], ["Si", 0.6667, 0.8333, 0.2275], ["Si", 0.5, 1.0, 0.2275], ["Si", 0.6667, 0.3333, 0.2275], ["Si", 0.8333, 0.6667, 0.2275], ["Si", 0.8333, 0.1667, 0.2275], ["C", 0.1667, 0.6667, 0.2418], ["C", 0.3333, 0.0, 0.2418], ["C", 0.1667, 0.1667, 0.2418], ["C", 0.3333, 0.5, 0.2418], ["C", 0.5, 0.8333, 0.2418], ["C", 0.5, 0.3333, 0.2418], ["C", 0.6667, 0.6667, 0.2418], ["C", 0.8333, 0.0, 0.2418], ["C", 0.6667, 0.1667, 0.2418], ["C", 0.8333, 0.5, 0.2418], ["C", 0.0, 0.8333, 0.2418], ["C", 0.0, 0.3333, 0.2418], ["H", 0.1667, 0.6667, 0.266], ["H", 0.3333, 0.0, 0.266], ["H", 0.1667, 0.1667, 0.266], ["H", 0.3333, 0.5, 0.266], ["H", 0.5, 0.8333, 0.266], ["H", 0.5, 0.3333, 0.266], ["H", 0.6667, 0.6667, 0.266], ["H", 0.8333, 0.0, 0.266], ["H", 0.6667, 0.1667, 0.266], ["H", 0.8333, 0.5, 0.266], ["H", 0.0, 0.8333, 0.266], ["H", 0.0, 0.3333, 0.266], ["Be", 0.209, 0.1186, 0.7889], ["O", 0.38, 0.0445, 0.8019], ["O", 0.1774, 0.0531, 0.9081], ["O", 0.4762, 0.5002, 0.6561], ["O", 0.22, 0.0956, 0.7555], ["O", 0.9818, 0.8805, 0.8585], ["Al", 0.822, 0.2053, 0.6895], ["Al", 0.8718, 0.3043, 0.8066], ["O", 0.7176, 0.0466, 0.7123], ["Al", 0.8314, 0.4979, 0.6798], ["O", 0.6065, 0.5704, 0.7573], ["O", 0.9948, 0.1594, 0.9166], ["O", 0.2391, 0.8381, 0.7493], ["O", 0.9413, 0.0634, 0.7556], ["Be", 0.6405, 0.2277, 0.8448], ["Be", 0.4348, 0.4826, 0.6903], ["O", 0.7982, 0.5862, 0.7111], ["O", 0.3558, 0.0605, 0.7064], ["O", 0.0453, 0.1422, 0.8596], ["O", 0.5557, 0.4313, 0.8127], ["Be", 0.2231, 0.4808, 0.7346], ["O", 0.6484, 0.6086, 0.9049], ["Be", 0.9334, 0.9353, 0.7778], ["Al", 0.05, 0.7682, 0.8455], ["Be", 0.4958, 0.1533, 0.9499], ["O", 0.68, 0.1998, 0.8125], ["Al", 0.7209, 0.7097, 0.9391], ["O", 0.0513, 0.842, 0.7062], ["O", 0.2177, 0.4843, 0.8117], ["O", 0.8116, 0.1567, 0.6533], ["O", 0.1953, 0.1768, 0.7051], ["O", 0.9604, 0.9434, 0.6558], ["O", 0.5305, 0.0897, 0.8614], ["Be", 0.2755, 0.7878, 0.8831], ["O", 0.4759, 0.3705, 0.7059], ["O", 0.9206, 0.7955, 0.7608], ["Al", 0.364, 0.6426, 0.7965], ["O", 0.8835, 0.304, 0.7664], ["O", 0.4074, 0.8919, 0.9045], ["Be", 0.7136, 0.5074, 0.8302], ["Al", 0.0089, 0.0031, 0.9246], ["O", 0.8158, 0.6526, 0.9628], ["Al", 0.1735, 0.5152, 0.679], ["O", 0.6774, 0.8194, 0.9619], ["O", 0.6113, 0.8434, 0.7597], ["O", 0.0772, 0.759, 0.8064], ["Al", 0.1426, 0.0474, 0.8689], ["O", 0.6644, 0.3027, 0.9628], ["Al", 0.6284, 0.4705, 0.728], ["O", 0.3666, 0.5713, 0.9122], ["Be", 0.0232, 0.8307, 0.6714], ["Al", 0.877, 0.0313, 0.7195], ["O", 0.2276, 0.8843, 0.8606], ["Be", 0.8081, 0.8628, 0.6728], ["O", 0.1467, 0.3474, 0.6559], ["Al", 0.7349, 0.2787, 0.745], ["O", 0.537, 0.685, 0.8091], ["Be", 0.1787, 0.2017, 0.7395], ["O", 0.4281, 0.477, 0.8547], ["Al", 0.8191, 0.7215, 0.8794], ["O", 0.3307, 0.6645, 0.6575], ["Be", 0.9781, 0.2216, 0.7663], ["O", 0.8692, 0.834, 0.9139], ["Al", 0.1454, 0.4869, 0.847], ["Be", 0.2693, 0.7374, 0.7273], ["O", 0.7944, 0.3358, 0.7068], ["O", 0.4741, 0.1596, 0.916], ["O", 0.3552, 0.1662, 0.9625], ["O", 0.9551, 0.4175, 0.8394], ["Al", 0.2519, 0.8538, 0.7887], ["O", 0.3485, 0.6, 0.7568], ["Be", 0.2275, 0.5651, 0.8973], ["Al", 0.3885, 0.3289, 0.831], ["O", 0.8489, 0.3643, 0.9068], ["O", 0.3498, 0.1611, 0.6561], ["O", 0.3397, 0.678, 0.9641], ["Be", 0.6567, 0.8268, 0.7941], ["Be", 0.5465, 0.1161, 0.79], ["O", 0.162, 0.5857, 0.7153], ["Al", 0.1994, 0.9622, 0.7291], ["O", 0.7148, 0.645, 0.8468], ["O", 0.1654, 0.3388, 0.9631], ["Be", 0.0885, 0.6482, 0.9453], ["O", 0.8067, 0.9263, 0.8059], ["Al", 0.4653, 0.4983, 0.8932], ["O", 0.1731, 0.8047, 0.962], ["Al", 0.5283, 0.6661, 0.7439], ["Be", 0.4853, 0.0533, 0.8955], ["Be", 0.1743, 0.3406, 0.7933], ["O", 0.8807, 0.6725, 0.6564], ["O", 0.1791, 0.6673, 0.9177], ["O", 0.5868, 0.1005, 0.7572], ["Be", 0.3392, 0.1827, 0.9219], ["O", 0.7004, 0.3834, 0.8543], ["Be", 0.929, 0.6988, 0.7865], ["Al", 0.4947, 0.7677, 0.6809], ["O", 0.4911, 0.5107, 0.9641], ["Al", 0.3331, 0.4485, 0.9422], ["O", 0.9789, 0.2058, 0.7019], ["O", 0.8085, 0.557, 0.7994], ["O", 0.1245, 0.4023, 0.8825], ["Al", 0.8318, 0.3418, 0.9445], ["O", 0.0674, 0.0087, 0.8031], ["O", 0.362, 0.338, 0.9154], ["O", 0.2636, 0.4382, 0.702], ["Al", 0.3462, 0.0022, 0.6699], ["O", 0.1477, 0.3249, 0.7559], ["O", 0.8228, 0.8583, 0.7068], ["Be", 0.3551, 0.2116, 0.6971], ["O", 0.5229, 0.6498, 0.7044], ["O", 0.316, 0.1598, 0.851], ["O", 0.483, 0.9762, 0.6553], ["Al", 0.8658, 0.4467, 0.8727], ["Al", 0.9618, 0.0606, 0.8242], ["O", 0.6938, 0.3684, 0.6558], ["O", 0.1745, 0.8599, 0.6551], ["O", 0.4795, 0.9938, 0.9625], ["Al", 0.5695, 0.954, 0.7369], ["Be", 0.653, 0.4831, 0.782], ["O", 0.6498, 0.3694, 0.757], ["Be", 0.0497, 0.2404, 0.8866], ["O", 0.3582, 0.7949, 0.8036], ["O", 0.9848, 0.5016, 0.963], ["O", 0.4297, 0.8342, 0.7117], ["Be", 0.1428, 0.2735, 0.6899], ["O", 0.004, 0.5009, 0.6593], ["O", 0.2477, 0.6527, 0.865], ["O", 0.6598, 0.8332, 0.6571], ["O", 0.9895, 0.2251, 0.805], ["Al", 0.3706, 0.0312, 0.8418], ["Be", 0.8949, 0.7621, 0.7237], ["O", 0.9368, 0.6358, 0.8727], ["O", 0.2683, 0.2735, 0.8016], ["Be", 0.0062, 0.1995, 0.9501], ["Al", 0.3422, 0.8178, 0.9408], ["O", 0.0068, 0.0405, 0.9633], ["Be", 0.565, 0.5916, 0.8322], ["O", 0.8626, 0.2038, 0.9629]]}, "definitions": "The barrier for holes is the channel's valence edge less the insulator's, and that for electrons is the insulator's conduction edge less the channel's. By our own rule, the glass's valence edge passes over one filled level for every 20 anions, which in oxides usually puts it 0.2 to 0.7 eV under the highest, and with nitrogen can put it further. Its conduction edge passes over up to as many empty levels that are spread over fewer than ten atoms.", "run_times": ["r²SCAN and HSE06 on the channel's crystal (8 atoms): 8 s on 16 vCPUs (Intel Xeon).", "melt, quench and vibrations of the glass with PET-MAD, 6 runs (135 atoms): 2,128 to 3,064 s each on 4 vCPUs (AMD EPYC).", "r²SCAN relaxation of the glass in the DFT code, 6 runs (135 atoms): 170 to 282 s each on 16 vCPUs (AMD EPYC, Intel Xeon).", "levels of the glass in the DFT code, once with HSE06 and twice with dielectric-dependent PBE0, 6 runs (135 atoms): 142 to 281 s each on 16 vCPUs (AMD EPYC, Intel Xeon).", "melt and quench of the insulator on the channel with PET-MAD, 10 runs (306 atoms): 1,136 to 3,053 s each on 16 vCPUs (AMD EPYC, Intel Xeon).", "r²SCAN relaxation of the stack in the DFT code, 10 runs (402 atoms): 158 to 465 s each on 16 vCPUs (Intel Xeon)."]}